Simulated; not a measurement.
{"formula": "BaPdAgSn2", "space_group": "I-4m2", "property": "electric field gradients and quadrupole couplings", "method": {"name": "r²SCAN", "program": "our DFT code", "known_error": "In our tests on 74 crystals, 83 quadrupole couplings of various elements lay typically 10% from the measured ones, and within 25% four times in five, though small ones can be far off."}, "notes": ["The gradients are for atoms at rest. Vzz is the tensor's principal value of largest size. A coupling is the size of eQVzz/h, for the isotope's tabulated quadrupole moment Q (Stone, IAEA, INDC(NDS)-0833, 2021).", "Spin–orbit coupling is left out, which can move the gradients at and beside Sn. In our tests it moved some heavy elements' by next to nothing, and Bi's in Bi₂Se₃ by over half.", "The gradient at Pd is what is left of large parts that cancel. In our repeats of gradients over 0.3 × 10²¹ V/m² that passed our other checks, our DFT code's and VASP's sizes differed by over a quarter at 3 of 36 sites of Pd and 12 of 55 of Pt."], "caution": "Some of these results are doubtful; see the notes after them.", "structure": {"cell": {"a": 4.857, "c": 11.018}, "sites": [["Ba", "2a", 0, 0, 0], ["Pd", "2c", 0, 0.5, 0.25], ["Ag", "2d", 0, 0.5, 0.75], ["Sn", "4e", 0, 0, 0.3658]], "relaxed_in": "r²SCAN", "starting_structure": "a calculated one from the Alexandria database"}, "values": {"sites": {"Ba": {"Vzz_1e21_V_per_m2": -0.94, "asymmetry": 0.0, "Vzz_axis": "along c", "isotope": "137Ba", "quadrupole_coupling_size_MHz": 5.35, "highest_NQR_line_MHz": 2.67}, "Pd": {"Vzz_1e21_V_per_m2": 2.16, "asymmetry": 0.0, "isotope": "105Pd", "quadrupole_coupling_size_MHz": 34.5, "highest_NQR_line_MHz": 10.3}, "Ag": {"Vzz_1e21_V_per_m2": 1.88, "asymmetry": 0.0}, "Sn": {"Vzz_1e21_V_per_m2": 10.6, "asymmetry": 0.06}}}, "ground_state": {"method": "r²SCAN", "program": "our DFT code", "energy_above_hull_meV_per_atom": 39, "magnetic_order": "none"}, "notes_on_the_results": {"notes": ["At Ba, a coarser mesh of k-points changes the gradient by 5%.", "At Pd, Ag and Sn, a coarser mesh of k-points may change the gradient by up to a quarter, or by 0.04 × 10²¹ V/m² where it is small."]}, "run_times": {"this_property": ["Our DFT code, r²SCAN single point with electric field gradients, 2 runs (5 atoms): 43 s (1,600 k-points) and 81 s (3,200 k-points) on 4 vCPUs (Intel Xeon)."]}}